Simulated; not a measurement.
{"formula": "Sr3MgOs2O9", "space_group": "P-3m1", "property": "altermagnetism and spin splitting", "method": {"name": "r²SCAN", "program": "dft", "known_error": "Its classing of a given order agreed with a second analysis for all 137 antiferromagnets in our tests, so it is as sure as the calculated order and structure."}, "notes": ["The values leave out spin–orbit coupling.", "The remaining notes are on the crystal's structure and ground state.", "With spin–orbit coupling a gap in r²SCAN is usually too narrow, so it needn't be nearer the real one than the gap without.", "The magnetic orders were compared without spin–orbit coupling, which is strong on Os, and can change which is lowest.", "r²SCAN can choose the wrong magnetic order, or give one to a crystal that really has none."], "caution": "The crystal's structure or ground state is in some doubt; see the notes after the results.", "values": {"is_altermagnet": false, "largest_spin_moment_within_a_sphere_μB": 1.13}, "structure": {"cell": {"a": 5.582, "c": 6.839}, "sites": [["Sr", "1a", 0, 0, 0], ["Sr", "2d", "1/3", "2/3", 0.345], ["Mg", "1b", 0, 0, 0.5], ["Os", "2d", "1/3", "2/3", 0.8322], ["O", "3e", 0.5, 0, 0], ["O", "6i", 0.1712, 0.8288, 0.6726]], "relaxed_in": "r²SCAN", "starting_structure": "a calculated one from the Alexandria database"}, "ground_state": {"method": "r²SCAN", "program": "dft", "energy_above_hull_meV_per_atom": 0, "magnetic_order": "antiferromagnetic"}, "notes_on_the_results": {"notes": ["In the calculated order, spins are opposed in all of the Os–Os pairs at 3.96 Å and in 1/3 at 5.58 Å. The real crystal's pattern can be another.", "It isn't an altermagnet, since an inversion takes one spin's atoms to the other's, which makes the two spins' bands the same at every k-point. None of the orders that were searched is one.", "The remaining notes are on the crystal's structure and ground state.", "Without a U, the gap in r²SCAN of a compound with moments on an open d shell can be several times too narrow."]}}